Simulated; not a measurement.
{"formula": "Ni8Pt2Si", "space_group": "C2/m", "property": "electric field gradients and quadrupole couplings", "method": {"name": "r²SCAN", "program": "our DFT code", "known_error": "These runs use our DFT code's usual PAW data, as the ground state did."}, "notes": ["The gradients are for atoms at rest. Vzz is the tensor's principal value of largest size. A coupling is the size of eQVzz/h, for the isotope's tabulated quadrupole moment Q (Stone, IAEA, INDC(NDS)-0833, 2021). A site's number counts its element's sites in the structure's order.", "Spin–orbit coupling is left out, which can move the gradients at and beside Pt. In our tests it moved some heavy elements' by next to nothing, and Bi's in Bi₂Se₃ by over half.", "We haven't compared a gradient at Pt with measurement, so the known error doesn't cover it.", "The gradients are those of the magnetic state, whose order, uneven filling of the orbitals or slight distortion can give a site a gradient or an asymmetry that the structure's symmetry forbids. Where it makes a site's atoms differ, the largest is given. An NQR line leaves out the hyperfine field of that order, which would split it.", "The remaining notes are on the crystal's structure and ground state.", "r²SCAN can give a metal moments that are too large, or that the real one lacks, and can choose the wrong order."], "caution": "Some of these results are doubtful; see the notes after them.", "values": {"sites": {"Ni1": {"Vzz_1e21_V_per_m2": -0.55, "asymmetry": 0.81, "isotope": "61Ni", "quadrupole_coupling_size_MHz": 2.14, "highest_NQR_line_MHz": 1.18}, "Ni2": {"Vzz_1e21_V_per_m2": 0.95, "asymmetry": 0.29, "isotope": "61Ni", "quadrupole_coupling_size_MHz": 3.73, "highest_NQR_line_MHz": 1.89}, "Ni3": {"Vzz_1e21_V_per_m2": -0.37, "asymmetry": 0.62, "isotope": "61Ni", "quadrupole_coupling_size_MHz": 1.47, "highest_NQR_line_MHz": 0.779}, "Ni4": {"Vzz_1e21_V_per_m2": 1.29, "asymmetry": 0.13, "isotope": "61Ni", "quadrupole_coupling_size_MHz": 5.04, "highest_NQR_line_MHz": 2.53}, "Pt": {"Vzz_1e21_V_per_m2": -4.19, "asymmetry": 0.97, "Vzz_axis": "at 45° to its shortest bond (to Ni)"}, "Si": {"Vzz_1e21_V_per_m2": 0.62, "asymmetry": 0.84}}}, "structure": {"cell": {"a": 12.837, "b": 3.609, "c": 5.668, "beta": 106.2}, "sites": [["Ni", "4i", 0.0848, 0, 0.437], ["Ni", "4i", 0.1721, 0, 0.9094], ["Ni", "4i", 0.3697, 0, 0.8303], ["Ni", "4i", 0.4595, 0, 0.2707], ["Pt", "4i", 0.2786, 0, 0.3544], ["Si", "2a", 0, 0, 0]], "relaxed_in": "r²SCAN", "starting_structure": "a calculated one from the Alexandria database"}, "ground_state": {"method": "r²SCAN", "program": "our DFT code", "energy_above_hull_meV_per_atom": 45, "magnetic_order": "ferromagnetic"}, "notes_on_the_results": {"notes": ["By Löwdin's projections in our DFT code, Pt's d orbitals hold 9.04 electrons, and dxy + dx²−y² − (dxz + dyz)/2 − dz² is +0.01, with z along the axis of Vzz. These counts move charge from anions to cations, so they compare only between sites with like neighbours, and to about 0.03 electron. A positive imbalance makes Vzz more positive, but uneven p orbitals, which aren't counted, often outweigh it.", "The gradient at Pt is what is left of large parts that cancel.", "The gradient at Ni1, Ni2, Ni3 and Ni4 is less sure than the known error says. In our repeats of gradients over 0.3 × 10²¹ V/m² that passed our other checks, our DFT code's and VASP's sizes differed by over a quarter at 17 of 48 sites of Ni, against 4% of the sites of most other elements.", "At Ni1, Ni2, Ni3, Ni4 and Si, a coarser mesh of k-points may change the gradient by up to a quarter, or by 0.04 × 10²¹ V/m² where it is small.", "Where the asymmetry is near 1, Vzz's sign and axis say little."]}, "run_times": {"this_property": ["Our DFT code, r²SCAN single point with electric field gradients (11 atoms, 1,617 k-points, spin-polarised): 1.7 min on 16 vCPUs (Intel Xeon).", "Our DFT code, r²SCAN single point with electric field gradients on a coarser k-mesh as a check (11 atoms, 800 k-points, spin-polarised): 2.0 min on 16 vCPUs (Intel Xeon).", "Our DFT code, r²SCAN single point (11 atoms, 768 k-points, spin-polarised): 2.1 min on 16 vCPUs (AMD EPYC).", "Together these used 92 vCPU-minutes."]}}